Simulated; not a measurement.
{"formula": "Sr2Pt3AuAs4", "space_group": "P-4m2", "property": "vacancy", "of": {"defect": "As vacancy", "charge": 0}, "method": {"name": "r²SCAN supercell, relaxed in a fixed cell", "program": "dft", "known_error": "In 25 pure metals the vacancy's energy was 0.3 eV from the measured one on average and up to 1.1 eV off; no alloy or metallic compound was checked, and of magnetic compounds only two oxides, whose O vacancies were 0.3 and 0.9 eV too high."}, "notes": ["An element's sites are numbered in the order in which the structure lists them.", "The values leave out spin–orbit coupling."], "structure": {"cell": {"a": 4.495, "c": 10.112}, "sites": [["Sr", "2g", 0, 0.5, 0.2512], ["Pt", "1a", 0, 0, 0], ["Pt", "2g", 0, 0.5, 0.6148], ["Au", "1b", 0.5, 0.5, 0], ["As", "1c", 0.5, 0.5, 0.5], ["As", "1d", 0, 0, 0.5], ["As", "2g", 0, 0.5, 0.8605]], "relaxed_in": "r²SCAN", "starting_structure": "a calculated one from the Alexandria database"}, "values": {"formation_energy_with_its_atom_put_in_its_element_eV": null, "element_as": null, "change_of_net_moment_muB": null}, "ground_state": {"method": "r²SCAN", "program": "dft", "energy_above_hull_meV_per_atom": 107, "magnetic_order": "none"}, "notes_on_the_results": {"notes": ["Its energy isn't settled. Of the 27 atoms over 5.1 Å away, it moves 1 by more than the 0.5 Å that is allowed. The largest such move is Pt's 0.51 Å, so the supercell may be too small for it, or the crystal unstable. The crystal itself has a lower form, into which the defect lets it relax. With the atom put back, the supercell of 50 atoms relaxes to 7 meV per atom under the crystal, or 0.34 eV in all. There Pt has moved furthest, by 0.65 Å, and to within 0.1 Å the space group is P1. In a metal, so small a gain may come from the sampling of k-points. In a supercell of 50 atoms that repeats every 10.1 Å, the calculation gave 0.87 eV for the vacancy on As3, against black As (space group Cmce, not its usual form). The vacancy is set against the supercell relaxed without it, which lies 0.34 eV under the undistorted crystal. A lone vacancy's energy in this crystal may be very different, so nothing here counts as a value. A learned potential (PET-OMat) gave DFT its first guess."]}, "run_times": {"this_property": ["The learned potential PET-OMat, relaxations of a supercell with a vacancy (49 atoms, 3 defect positions): 44 s on 16 vCPUs (Intel Xeon).", "r²SCAN relaxation in a fixed cell, 9 runs (3×3×3 k-mesh): from 98 s (49 atoms, 11 steps) to 5.6 min (49 atoms, 12 steps) on 16 vCPUs (Intel Xeon), summing to 26 min.", "r²SCAN single point, 21 runs: from 31 s (49 atoms, 3×3×3 k-mesh) to 6.5 min (49 atoms, 128 k-points) on 16 vCPUs (Intel Xeon), summing to 46 min.", "r²SCAN single point, 2 runs (10 atoms): 18 s (135 k-points) and 51 s (640 k-points) on 4 vCPUs (Intel Xeon).", "Together these used 19 vCPU-hours.", "Its runs, timed or not, include those on the perfect crystal, but not any shared ones behind its element's energy."]}}